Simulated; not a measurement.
{"formula": "Dy2OS2", "space_group": "P2_1/c", "property": "point defect", "of": {"defect": "V on Dy's site", "site": ["Dy", "4e", 0.0763, 0.1434, 0.3218]}, "method": {"name": "r²SCAN supercell at one k-point, searched from several starting structures in PBEsol, corrected for its size, and set against HSE06's band edges", "program": "VASP 6.6.1, with our DFT code for the band edges and the permittivity, and pydefect 0.10.1 for the correction", "known_error": "Twenty-nine levels of Ti to Cu, nearly all in tetrahedral semiconductors, were 0.2 eV from measured ones on average, but both in gaps of over 3.5 eV were 0.8 too high; formation energies were 0.5 eV off for Schottky and Frenkel pairs, nearly all in halides, and a like calculation of neutral oxygen vacancies was 0.8 eV off."}, "notes": ["Aligned by the mean electrostatic potential, HSE06's valence-band top lies 0.41 eV below r²SCAN's, and its conduction-band bottom 0.18 eV above r²SCAN's, whose gap is 2.96 eV with the supercell's settings. The 4f electrons of Dy are held in the core, so any band edge, level or trapping that they would bring is left out. Unless it is said below, a deep level stays put while those edges move, so its depth changes by that edge's shift.", "Where V has a partly filled d or f shell, its levels are less sure, since r²SCAN misplaces such a shell.", "The remaining notes are on the crystal's structure and ground state.", "Dy is calculated as trivalent, with its 4f electrons held in the core, so their moment and levels are left out. Its PAW file is pslibrary's, regenerated with an added f projector that was set by agreement with VASP.", "The gap in r²SCAN is usually too narrow, but the 4f levels that are left out, above all Pr's and Tb's, can really lie inside a wide gap, and make the real one narrower still."], "caution": "Some of these results are doubtful; see the notes after them.", "values": {"host_band_gap_eV": 3.54, "stable_charges": [2, 1, 0, -1], "transition_levels": [{"charges": "+2/+1", "above_valence_band_eV": 0.34, "below_conduction_band_eV": 3.2}, {"charges": "+1/0", "above_valence_band_eV": 0.99, "below_conduction_band_eV": 2.55}, {"charges": "0/-1", "above_valence_band_eV": 2.11, "below_conduction_band_eV": 1.43}], "formation_energy_with_fermi_level_at_valence_band_top_eV": {"+2": 0.03, "+1": 0.37, "0": 1.36, "-1": 3.47}, "formation_energy_with_fermi_level_in_mid_gap_eV": 1.36, "growth_for_these_energies": {"favours_the_defect": "most", "chemical_potentials_from_elements_at_0_K_eV": {"V": -2.65, "Dy": -5.59}, "in_equilibrium_with": ["the phases into which the crystal would decompose, in its place", "solid Dy₂S₃ (structure by analogy)", "solid V₃S₄ from the Materials Project", "solid V₅S₈ from the Materials Project"]}, "unpaired_electrons_outside_4f_shells": {"+2": 0, "+1": 1, "0": 2, "-1": 3}, "capture_of_a_carrier": {"charge_before": -1, "captures": "hole", "zero_phonon_line_eV": 2.11, "relaxation_energy_eV": 0.81, "mean_phonon_energy_meV": 40, "huang_rhys_factor": 20.1, "classical_barrier_to_nonradiative_capture_eV": 0.52, "emission_peak_if_radiative_eV": 1.3, "emission_width_at_300_K_eV": 0.53}}, "structure": {"cell": {"a": 8.256, "b": 6.879, "c": 6.849, "beta": 99.44}, "sites": [["Dy", "4e", 0.0763, 0.1434, 0.3218], ["Dy", "4e", 0.3613, 0.5539, 0.2497], ["O", "4e", 0.1166, 0.0871, 0.6498], ["S", "4e", 0.1801, 0.6344, 0.5754], ["S", "4e", 0.4236, 0.2229, 0.4697]], "relaxed_in": "r²SCAN", "starting_structure": "a measured one from the Crystallography Open Database"}, "ground_state": {"method": "r²SCAN", "program": "our DFT code", "energy_above_hull_meV_per_atom": 9, "magnetic_order_without_4f_moments": "none"}, "notes_on_the_results": {"notes": ["Charges from +2 to −4 were calculated, in a supercell of 60 atoms whose images lie 9.7 Å apart. There, at one mean-value k-point, away from Γ, VASP relaxed 39 defect structures with PBEsol, and then, with r²SCAN, the best at each charge that the defect held. A relaxation stops, often at its first step in the second functional, once it is predicted to gain under 4 meV more in the first or 8 meV in the second, and that gain is counted. One that runs out of steps may have up to 50 meV left. The size correction (after Kumagai and Oba) uses a static permittivity of 15.8 to 16.8 by axis. Of two sites it is on the one that is lowest at a charge of +2, by 0.09 eV in PBEsol. Its other charges were started only there, and on another site its levels may differ.", "At a charge of +2, it has 3 O at 1.80 to 1.91 Å and 2 S at 2.33 to 2.50 Å, where Dy had 3 O at 2.25 to 2.28 Å and 3 S at 2.78 to 2.93 Å (of which 1 S is now 3.33 Å away), and lies 0.3 Å off the site. At a charge of +1, with one unpaired electron and 91% of the atoms' spin on one V, it has 3 O at 1.87 to 1.93 Å and 2 S at 2.50 Å, where Dy had 3 O at 2.25 to 2.28 Å and 3 S at 2.78 to 2.93 Å (of which 1 S is now 3.39 Å away), and lies 0.3 Å off the site. At a charge of 0, with two unpaired electrons and 96% of the atoms' spin on one V, it has 3 O at 2.00 to 2.06 Å and 2 S at 2.55 to 2.59 Å, where Dy had 3 O at 2.25 to 2.28 Å and 3 S at 2.78 to 2.93 Å (of which 1 S is now 3.19 Å away). At a charge of −1, with three unpaired electrons and 95% of the atoms' spin on one V, it has 3 O at 2.11 to 2.35 Å and 3 S at 2.56 to 2.75 Å, where Dy had 3 O at 2.25 to 2.28 Å and 3 S at 2.78 to 2.93 Å (of which 1 S is now 3.57 Å away), and lies 0.4 Å off the site.", "These energies put the crystal 9 meV per atom above its competing phases of other formulas, which is within the functional's error, so it is taken as level with them, which narrows the chemical potentials' range or fixes them.", "At a charge of −1 the defect can capture a hole from the valence-band top, which frees 2.11 eV. The atoms then move, by 4.2 amu^½ Å in mass-weighted distance, and give 0.81 eV to phonons, so the emission peaks at 1.30 eV. Of that relaxation, 0.20 eV is the correction for the cell's size, mostly for the ions' polarisation beyond it. The motion and its forces are only those within the cell. By the forces that set off that motion, the phonons' mean energy is 40 meV, and so the Huang–Rhys factor is 20. That makes the band 0.42 eV wide at half its height in the cold, and 0.53 eV at 300 K. The two states' parabolas cross 0.52 eV up, which is the classical barrier to capture without light. Any error in HSE06's gap passes into these energies. Stiff modes rule the phonons' mean energy, so the Huang–Rhys factor is a lower bound. This isn't the light of a transition within V's own d or f shells, which wasn't calculated. In our tests in GaN, this method's emission peaks were 0.15 to 0.9 eV too low.", "With the Fermi level at the valence-band top, the formation energy is 8.83 eV at a charge of −2 and 16.45 eV at −4. By these runs those charges are never stable, and in a larger cell the defect may not keep them.", "O₂ is taken as no richer than at 1000 K and 1 bar, and all else is at 0 K. With the Fermi level less than 0.07 eV below the conduction-band bottom its energy is below zero, so it would form until it had pushed the Fermi level back.", "The level (+2/+1) lies inside r²SCAN's own valence band, and would leave the gap if it moved with that edge to HSE06's. Only the nearest neighbours are listed, so longer bonds may be left out. HSE06 often makes so wide a gap too narrow, by a few tenths of an eV or, in the widest, by over 2 eV, so levels may lie further from one edge or both than is given, and one just inside the true gap may be missed. The edges' error also passes into the formation energies of charged states, and of those with a shallow or localised carrier."]}, "run_times": {"this_property": ["Our DFT code, r²SCAN single point (20 atoms, 30 k-points): 12 s on 4 vCPUs (AMD EPYC).", "Our DFT code, HSE06 single point with band energies (20 atoms, 30 k-points, bands at 1 k-point): 2.5 min on 16 vCPUs (AMD EPYC).", "Our DFT code, r²SCAN single point with band energies (20 atoms, 54 k-points, bands at 4 k-points): 19 s on 4 vCPUs (AMD EPYC).", "Our DFT code, r²SCAN DFPT Γ-point phonons, permittivity and Born charges with their ground state (20 atoms, 30 k-points, 288-point k-mesh for the field's response in a reduced basis): 11 min on 16 vCPUs (AMD EPYC).", "pydefect, finite-size charge corrections, 40 runs: 2 to 3 s each on 4 vCPUs, summing to 88 s.", "Its runs, timed or not, include those on the perfect crystal, and any on an element, but not those behind its hull of competing phases."]}}